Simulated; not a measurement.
{"formula": "Sc2O2IBr", "space_group": "C2/m", "property": "relaxed structure and formation energy", "method": {"name": "r²SCAN+rVV10", "program": "dft", "known_error": "On layered crystals in our tests, it missed measured formation enthalpies by 0.08 eV per atom and volumes by 1.9% on average. Its competing phases and elements may have used any of our builds. Put on one zero, their energies agreed within 0.13 meV per atom in nine of ten, but about one magnetic run in fifty ended in another state."}, "notes": ["A learned potential took the relaxation's first steps, and DFT finished it. No distortion of lower symmetry was looked for, except any that an order of spins or orbitals brings, so the crystal may be unstable against one.", "The values with spin–orbit coupling rest on a further run, with no atom moved. All the others leave it out.", "The hull is built from a list of measured and predicted phases of these elements, in the same method. Most of those were relaxed by a learned potential and then loosely by DFT, which in a few left the potential's cell as it was.", "In our tests the cohesive energies of 22 transition metals missed by 0.4 eV per atom on average, and a compound carries its elements' errors in proportion.", "A label such as Sc1 counts that element's sites, in the structure's order.", "Our list of phases has no other structure of this formula, so none was compared.", "The gap in r²SCAN+rVV10 is typically 20 to 30% too narrow, by our tests.", "With spin–orbit coupling a gap in r²SCAN+rVV10 is usually too narrow, so it needn't be nearer the real one than the gap without."], "values": {"formation_energy_eV_per_atom": -2.961, "energy_above_hull_meV_per_atom": 0, "cohesive_energy_eV_per_atom": 5.8, "band_gap_eV": 2.93, "gap_is_direct": false, "least_direct_gap_eV": 3.1, "density_g_per_cm3": 4.36, "volume_Å3_per_atom": 20.88, "magnetic_order": "none", "formation_energy_with_spin_orbit_eV_per_atom": -2.956, "band_gap_with_spin_orbit_eV": 2.79, "least_direct_gap_with_spin_orbit_eV": 2.95, "dimensions_of_bonding": 2, "is_polar": false, "nearest_neighbours_Å": {"Sc–O": 2.07, "Sc–Br": 2.68, "Sc–I": 3.22}, "neighbours": {"Sc1": "4 O (2 at 2.07 and 2 at 2.10 Å), 1 Br at 2.68 Å and 2 I at 3.22 Å", "Sc2": "4 O (2 at 2.09 and 2 at 2.10 Å), 1 Br at 2.68 Å, 4 Sc (2 at 3.24 and 2 at 3.26 Å) and 2 I at 3.24 Å [1 more I at 3.83 Å]", "O1": "4 Sc (1 at 2.07, 2 at 2.09 and 1 at 2.10 Å)", "O2": "4 Sc (1 at 2.07 and 3 at 2.10 Å)", "I": "4 Sc (2 at 3.22 and 2 at 3.24 Å)", "Br": "2 Sc at 2.68 Å (83° apart)"}, "lowest_mixture_of_other_formulas": [{"formula": "ScOBr", "space_group": "Pmmn", "share_of_atoms": 0.5, "formation_energy_eV_per_atom": -3.077, "structure_is_from": "the Materials Project"}, {"formula": "ScOI", "space_group": "C2/m", "share_of_atoms": 0.5, "formation_energy_eV_per_atom": -2.837, "structure_is_from": "the Materials Project"}], "energy_above_that_mixture_meV_per_atom": -4}, "structure": {"cell": {"a": 18.515, "b": 3.82, "c": 7.094, "beta": 93.04}, "sites": [["Sc", "4i", 0.196, 0, 0.1166], ["Sc", "4i", 0.1985, 0, 0.6189], ["O", "4i", 0.2555, 0, 0.3715], ["O", "4i", 0.2575, 0, 0.8807], ["I", "4i", 0.4058, 0, 0.6459], ["Br", "4i", 0.0883, 0, 0.8486]], "relaxed_in": "r²SCAN+rVV10", "before_relaxation": {"source": "a calculated one, made by putting other elements into a structure from the Materials Project or the Crystallography Open Database and relaxing it with the learned potential PET-OMat", "space_group": "C2/m", "cell": {"a": 19.879, "b": 3.868, "c": 7.212, "beta": 93.42}, "sites": [["Sc", "4i", 0.1991, 0, 0.1145], ["Sc", "4i", 0.2029, 0, 0.62], ["O", "4i", 0.2542, 0, 0.371], ["O", "4i", 0.2576, 0, 0.8818], ["I", "4i", 0.3972, 0, 0.6477], ["Br", "4i", 0.0988, 0, 0.8442]]}}, "notes_on_the_results": {"notes": ["Through its 4 O, 2 I and 1 Br, each Sc shares a face with 1 Sc, edges with 7 Sc, and corners with 2 Sc.", "The strongest bonds, judged by their lengths, form layers, and the shortest contact between those is Br–Br at 4.01 Å.", "The formation energy is relative to hcp Sc (ferromagnetic in r²SCAN+rVV10, unlike the real metal; the moments lower that metal by about 40 meV per Sc atom), O₂ molecules, solid I₂ and solid Br₂.", "No moments survive from a start with parallel spins.", "The band gap is indirect, from a point near k = (0.81, 0, −0.14) to a point near k = (0, 0.5, 0.5). The least direct gap lies at Γ. Here k is in the reciprocal axes of the conventional cell."]}, "run_times": {"relaxation_and_ground_state": ["The learned potential PET-MAD, first guess at the structure, which DFT may not use (12 atoms): 13 s on 4 vCPUs (Intel Xeon).", "r²SCAN+rVV10 single point, 2 runs (12 atoms): 9 s (36 k-points, spin-polarised) and 9 s (25 k-points) on 4 vCPUs (AMD EPYC).", "r²SCAN+rVV10 relaxation, 2 runs (12 atoms): 9 s (36 k-points, 7 steps) and 10 s (160 k-points, 2 steps) on 16 vCPUs (AMD EPYC).", "r²SCAN+rVV10 single point with band energies, 2 runs (12 atoms, 36 k-points): 6 s (bands at 39 k-points) and 9 s (bands at 89 k-points) on 16 vCPUs (AMD EPYC).", "r²SCAN+rVV10 single point with band energies (12 atoms, 36 k-points, bands at 11 k-points): 12 s on 4 vCPUs (AMD EPYC).", "r²SCAN+rVV10+SOC single point with band energies, 2 runs (12 atoms, 25 k-points): 7 s (bands at 13 k-points) and 15 s (with a search for the band edges over many further k-points) on 16 vCPUs (AMD EPYC).", "Together these used 18 vCPU-minutes."]}}